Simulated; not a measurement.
{"formula": "SnO2", "space_group": "Pa-3", "property": "phonon-limited carrier mobility", "of": {"carriers": "holes"}, "method": {"name": "Iterated Boltzmann equation with all phonons and electron–phonon matrix elements in PBEsol at the structure given, dipoles and quadrupoles included, on bands that our own script fitted to HSE06's, without spin–orbit coupling", "program": "ABINIT 10.8.3, and our DFT code for HSE06's bands"}, "notes": ["The remaining notes are on the crystal's structure and ground state.", "The gap of an oxide of Zn, Cd, In or tetravalent Sn in r²SCAN is often half the real one."], "caution": "Some of these results are doubtful; see the notes after them.", "values": {"drift_mobility_300K_cm2_per_V_s": 2.6, "weighted_mobility_300K_cm2_per_V_s": 130, "diffusion_coefficient_300K_cm2_per_s": 0.067, "momentum_relaxation_time_300K_fs": 3.6, "acoustic_branches_share_of_resistance_to_nearest_5_percent": 10, "conductivity_mass_300K_in_electron_masses": 2.5, "density_of_states_mass_of_all_valleys_300K_in_electron_masses": 14, "effective_density_of_states_300K_1e19_per_cm3": 130, "modelled_seebeck_coefficient_at_1e18_per_cm3_300K_microvolt_per_K": 760, "modelled_highest_power_factor_300K_microwatt_per_cm_K2": 9.8, "electronic_permittivity": 4.7, "static_permittivity": 24.8, "highest_phonon_energy_meV": 85}, "structure": {"cell": {"a": 5.101}, "sites": [["Sn", "4a", 0, 0, 0], ["O", "8c", 0.3397, 0.3397, 0.3397]], "relaxed_in": "r²SCAN", "starting_structure": "a calculated one from the Materials Project"}, "ground_state": {"method": "r²SCAN", "program": "our DFT code", "energy_above_hull_meV_per_atom": 99, "magnetic_order": "none"}, "notes_on_the_results": {"notes": ["At their thermal speed the carriers would travel less than 0.5 nm between collisions, so transport in bands, which the calculation assumes, doesn't hold.", "The holes lie in twelve valleys near k = (0.38, 0, 0.13) in the cell's reciprocal vectors. The band nearest the gap holds 86% of the holes, and the next bands hold the rest. The valleys' places and number are PBEsol's.", "The permittivities are PBEsol's, with its gap widened by 1.72 eV, as much as HSE06 widens it between PBEsol's edges. 1/ε∞ − 1/ε₀, together with the polar phonons' energy, sets how strongly those of long wavelength scatter. At shorter wavelengths the scattering keeps more of PBEsol's own screening.", "The Seebeck coefficient and the power factor are from a model with these carriers alone, in which the conductivity is a power of the energy, fitted to the Boltzmann equation's solution. The power factor is the highest within the doping that the model covers, at about 8 × 10²⁰ per cm³. The model leaves out scattering by dopants, screening by their carriers, and phonon drag. In our tests on 19 samples of seven crystals, within the doping that it covers, it gave 0.3 to 1.4 times the measured Seebeck coefficients, and typically 0.8 times. It gave 1.2 to 6 times four measured power factors. With a third as many wavevectors the power factor is 11% higher.", "With PBEsol's own bands (conductivity mass 3.1 mₑ) and electronic permittivity (5.8), the mobility would be about 0.68 times as high. With a third as many wavevectors for the carriers, the mobility is 2% higher.", "The holes are scattered so strongly that they may be trapped as polarons and hop. Their mobility would then be far lower than this.", "So large a static permittivity rests on soft harmonic phonons, in a functional that didn't relax the structure, and may be far off. Seven such crystals got 0.5 to 4.7 times their measured values, and typically 1.2 times.", "The remaining notes are on the crystal's structure and ground state.", "The crystal lies 99 meV per atom above another structure of this formula, one from the Materials Project in space group P4_2/mnm."], "on_the_method": {"known_error": "It leaves out defects, dopants, polarons and two-phonon scattering, and our tests, in which ten mobilities came out 0.7 to 3.2 times those measured, had no carriers as slow as these."}}, "run_times": {"this_property": ["ABINIT, PBEsol search for band valleys with its ground state (12 atoms): 7.0 min on 32 vCPUs (Intel Xeon).", "ABINIT, PBEsol DFPT electron–phonon coupling with its ground state and iterative Boltzmann mobilities (12 atoms, 3×3×3 q-mesh, k-meshes up to 16×16×16 near the band edge): 3.5 h on 60 vCPUs (Intel Xeon)."]}}